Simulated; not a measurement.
{"formula": "CeZn", "space_group": "Pm-3m", "property": "magnetic ordering temperature, exchange couplings and magnons", "method": {"name": "r²SCAN linear response, with a classical Monte Carlo", "program": "The DFT code and UppASD 6.0.2"}, "notes": ["The spins are turned slightly, with all the electrons free to relax, and the energy is mapped on E = −Σ J e·e over pairs of unit vectors, so a positive J favours parallel spins.", "The response is on a k-mesh of 1,000 points, with 52 empty bands and a smearing of 0.1 eV.", "The Curie–Weiss temperature is much rougher than an ordering temperature, and can have the wrong sign where couplings compete.", "The remaining notes are on the crystal's structure and ground state.", "A real form can lie above another if it is made at high pressure or temperature. DFT can also misrank two forms, as r²SCAN puts rutile above anatase, and hcp Co above bcc.", "r²SCAN leaves the 4f electron of trivalent Ce at the Fermi level, which can make an insulator a metal. A partly filled 4f shell has several states in r²SCAN, and a calculation can end in one that is up to 0.1 eV per atom above the lowest.", "r²SCAN can give a metal moments that are too large, or that the real one lacks, and can choose the wrong order."], "caution": "Some of these results are doubtful; see the notes after them.", "values": {"neel_temperature_K": null}, "structure": {"cell": {"a": 3.679}, "sites": [["Ce", "1a", 0, 0, 0], ["Zn", "1b", 0.5, 0.5, 0.5]], "relaxed_in": "r²SCAN", "starting_structure": "a measured one from the Crystallography Open Database"}, "measured": ["The measured magnetic order is antiferromagnetic, at low temperature (quoted by Dorsch et al., Inorganic Chemistry, 2026).", "The measured Néel temperature is 30 K (quoted by Dorsch et al., Inorganic Chemistry, 2026).", "A real order can be non-collinear, or repeat over a longer distance than any of the few arrangements that are calculated."], "ground_state": {"method": "r²SCAN", "program": "dft", "energy_above_hull_meV_per_atom": 25, "magnetic_order": "antiferromagnetic"}, "notes_on_the_results": {"notes": ["Because of the f moments of Ce, none of the figures below is given as a value.", "In this calculation it is a metal. Its spins are Ce 1.28 μB, with what they induce around them. Spin–orbit coupling is left out, and the functional describes the f moments of Ce badly, so what follows may be far from the truth.", "The chief couplings in meV, each with the first atom's number of such neighbours and how their spins lie: Ce–Ce −1.08 (2 at 3.68 Å, opposed), −0.29 (4 at 3.68 Å, parallel), −2.03 (8 at 5.20 Å, opposed), +0.08 (4 at 5.20 Å, parallel), −0.11 (8 at 6.37 Å, opposed), +2.28 (4 at 7.36 Å, parallel), −0.24 (2 at 7.36 Å, parallel), +0.54 (8 at 8.23 Å, opposed), +0.17 (8 at 8.23 Å, parallel), −0.14 (8 at 8.23 Å, parallel), −0.24 (8 at 9.01 Å, parallel), −0.17 (16 at 9.01 Å, opposed). They are chosen by strength, number and nearness, and the strongest left out is Ce–Ce +0.39 (4 at 10.41 Å, parallel), +0.03 (8 at 10.41 Å, parallel).", "All of one atom's couplings add up to: Ce +24.1 meV. In such a sum each counts as positive where it favours this order. The model fades them out between 7 and 14 Å, and each sum is of the faded ones, though the chief couplings are given whole. Pairs that the crystal's symmetry relates have different couplings in this order, which no Heisenberg model on a rigid lattice would give. One cause may be that the order strains the cell, so that the pairs' lengths differ from those listed by up to 0.21 Å. The couplings are therefore averaged, and then add up to: Ce +17.7 meV. In the model, parallel spins lie 13 meV per spin above this order, with the structure held.", "This order isn't quite stable in the model, but cooling it in UppASD finds nothing that is lower by a thousandth of its energy. That is for the averaged couplings. With those that were calculated, a small turn lowers this order's energy markedly, so a canted state or another order may lie lower.", "In a classical Monte Carlo (UppASD) it orders at 56 K, against 68 K in mean field. Couplings that oppose this order cancel 37% of those that favour it. The Monte Carlo's figure is sensitive to errors in that share. The Curie–Weiss temperature is −35 K.", "Magnons, by UppASD's linear spin-wave theory without anisotropy: their band is 41 meV wide, and long waves travel at 18 km/s in the fastest direction. The long waves' speed in the slowest direction couldn't be settled. The higher magnons would be broadened by the electrons' spin flips.", "Since the couplings that were calculated leave this order far from stable, neither its ordering temperatures nor its magnons count as values.", "The remaining notes are on the crystal's structure and ground state.", "The crystal lies 25 meV per atom above another structure of this formula, one built by analogy in space group Pmma.", "In its magnetic order, a distortion strains the crystal by up to 2.8%, which is averaged out in the structure that is given."]}, "run_times": {"this_property": ["r²SCAN single point (4 atoms, 144 k-points, spin-polarised, light settings): 12 s on 4 vCPUs (AMD EPYC).", "r²SCAN single point with exchange couplings (4 atoms, 1,000 k-points, spin-polarised): 3.1 min on 16 vCPUs (AMD EPYC).", "UppASD, classical Heisenberg Monte Carlo temperature scan with the model's ground state and spin waves (2 spins and 250 couplings per cell, supercells of some thousands of spins): 31 s on 16 vCPUs (AMD EPYC).", "Together these used 59 vCPU-minutes."]}}